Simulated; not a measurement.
{"material": "SiH on WSe₂", "family": "stacked monolayers of unlike semiconductors", "design": {"first": "WSe2", "second": "SiH"}, "what": "The band offsets of one monolayer on another. The barrier for an electron is the second sheet's conduction edge less the first's, and for a hole the first's valence edge less the second's. Where a sheet's two faces are of different elements, the one named last faces the other sheet. A polar sheet's free structure may be given either way up. No sheet's stability was tested. Structures are Cartesian, in Å.", "method": "Each free sheet is relaxed in r²SCAN+rVV10 within its structure type, after a rough relaxation in PBEsol. Its band edges against the vacuum are HSE06's, with r²SCAN's shift by spin–orbit coupling. A slightly strained common cell, relaxed in r²SCAN+rVV10, adds the dipole that joining makes. It stands for a twisted or incommensurate stack, on which the spacing and binding depend. The sheets' mixing of states and screening of each other are left out, as are excitons, and an alloy is one ordered cell. All is in VASP, without spin polarisation.", "check_against_measurements": {"summary": "No barrier for electrons was scored against a measurement in this family. Five between dichalcogenides of Mo, W or Pt were missed by 0.07 eV on average (Baranowski 2017, Li 2021, Catanzaro 2023, Zhao 2024, Zhang 2025). The one that was found for another sheet, from MoS₂ into BN, is converted from two measurements for holes that disagree (Xing 2020, Huberich 2026), and the calculation is 1.3 eV under their mean. The barrier for holes failed its check, mostly through doubtful measurements that it missed by up to 2.8 eV, as from WSe₂ into SnS₂ (Zribi 2019). It was 0.4 to 0.5 eV too small into BN from three dichalcogenides (Ulstrup 2019, Sushko 2020, Magorrian 2022), and 0.4 too large from MoSe₂ into PbI₂ (Xiao 2020). From WS₂ into GaS it is 0.97 eV, against 0.58 for stoichiometric GaS and 0.92 for a sulphur-poor film (Lu 2021). The least change below is a guess from those misses. No binding energy was checked.", "properties": {"barrier for electrons": {"bar": "unchecked", "least_change_taken_as_resolved": "0.6 eV"}}, "failed": {"barrier for holes": "an error in a change of 1.12 eV, against a bar of 0.35 and 1.07 for predicting no change, mostly through three doubtful measurements among nine"}}, "caution": "Some of these results are doubtful; see the notes after them.", "first": {"name": "WSe2", "formula": "WSe2", "structure_type": "trigonal prisms, like MoS₂", "edges_against_the_facing_vacuum_eV": {"r2SCAN": {"valence": -5.308, "conduction": -3.622}, "HSE06": {"valence": -5.493, "conduction": -3.472}, "HSE06_with_spin_orbit_shift": {"valence": -5.248, "conduction": -3.527}}, "edges_in_this_cell's_zone": ["K", "K"], "gap_eV": 1.72, "least_direct_gap_eV": 1.72, "vacuum_rise_from_far_to_facing_side_eV": -0.0, "before_relaxing": {"symbols": ["Se", "W", "Se"], "cell": [[3.3667, 0.0, 0.0], [-1.68335, 2.915648, 0.0], [0.0, 0.0, 17.362545]], "positions": [[-0.0, 1.943765, 7.0], [0.0, 0.0, 8.681272], [-0.0, 1.943765, 10.362545]]}, "relaxed": {"symbols": ["Se", "W", "Se"], "cell": [[3.304491, 0.0, 0.0], [-1.652245, 2.861773, 0.0], [0.0, 0.0, 17.333978]], "positions": [[-0.0, 1.907849, 7.0], [-0.0, 0.0, 8.666989], [-0.0, 1.907849, 10.333978]]}}, "second": {"name": "SiH", "formula": "SiH", "structure_type": "a honeycomb capped on both sides", "edges_against_the_facing_vacuum_eV": {"r2SCAN": {"valence": -5.288, "conduction": -2.831}, "HSE06": {"valence": -5.566, "conduction": -2.642}, "HSE06_with_spin_orbit_shift": {"valence": -5.55, "conduction": -2.643}}, "edges_in_this_cell's_zone": ["Γ", "M"], "gap_eV": 2.907, "least_direct_gap_eV": 3.195, "vacuum_rise_from_far_to_facing_side_eV": -0.0, "before_relaxing": {"symbols": ["H", "Si", "Si", "H"], "cell": [[3.7074, 0.0, 0.0], [-1.8537, 3.210703, 0.0], [0.0, 0.0, 17.428893]], "positions": [[0.0, 0.0, 7.0], [0.0, 0.0, 8.42], [-0.0, 2.140468, 9.008893], [-0.0, 2.140468, 10.428893]]}, "relaxed": {"symbols": ["H", "Si", "Si", "H"], "cell": [[3.856507, 0.0, 0.0], [-1.928253, 3.339833, 0.0], [0.0, 0.0, 17.708693]], "positions": [[0.0, 0.0, 7.0], [0.0, 0.0, 8.491607], [0.0, 2.226555, 9.217086], [0.0, 2.226555, 10.708693]]}}, "alignment": "type I, with both carriers lowest in WSe₂", "barriers_from_first_into_second_eV": {"electron": 0.891, "hole": 0.296}, "stack": {"principal_strains": [[0.0054, 0.0054], [-0.0053, -0.0053]], "spacing_A": 2.772, "rigid_binding_meV_per_A2": 9.9, "rise_of_second_sheet_by_the_dipole_eV": 0.006, "before_relaxing": {"symbols": ["Se", "W", "Se", "Se", "W", "Se", "Se", "W", "Se", "Se", "W", "Se", "H", "Si", "Si", "H", "H", "Si", "Si", "H", "H", "Si", "Si", "H"], "cell": [[6.644418, 0.0, 0.0], [-3.322208, 5.754234, 0.0], [0.0, 0.0, 23.760671]], "positions": [[-0.0, 1.918078, 7.0], [0.0, 0.0, 8.666989], [-0.0, 1.918078, 10.333978], [-1.661104, 4.795196, 7.0], [-1.661104, 2.877117, 8.666989], [-1.661104, 4.795196, 10.333978], [3.322209, 1.918078, 7.0], [3.322209, 0.0, 8.666989], [3.322209, 1.918078, 10.333978], [1.661105, 4.795196, 7.0], [1.661105, 2.877117, 8.666989], [1.661105, 4.795196, 10.333978], [3.632209, 2.088078, 16.760671], [3.632209, 2.088078, 15.269064], [2.524807, 0.17, 14.543585], [2.524807, 0.17, 13.051978], [0.31, 4.006156, 16.760671], [0.31, 4.006156, 15.269064], [-0.797402, 2.088078, 14.543585], [-0.797402, 2.088078, 13.051978], [0.31, 0.17, 16.760671], [0.31, 0.17, 15.269064], [2.524807, 4.006156, 14.543585], [2.524807, 4.006156, 13.051978]]}, "relaxed": {"symbols": ["Se", "W", "Se", "Se", "W", "Se", "Se", "W", "Se", "Se", "W", "Se", "H", "Si", "Si", "H", "H", "Si", "Si", "H", "H", "Si", "Si", "H"], "cell": [[6.644418, 0.0, 0.0], [-3.322208, 5.754234, 0.0], [0.0, 0.0, 23.808653]], "positions": [[0.000102, 1.918064, 7.0], [-8.1e-05, -0.000313, 8.661409], [0.002731, 1.917673, 10.320609], [-1.661206, 4.795107, 7.000318], [-1.660964, 2.876811, 8.661819], [-1.662023, 4.79356, 10.324897], [3.322218, 1.918131, 7.000467], [3.321522, 0.00027, 8.661974], [3.322674, 1.918362, 10.32687], [1.660974, 4.795309, 7.000187], [1.661654, 2.877531, 8.661551], [1.658958, 4.796942, 10.323223], [3.63195, 2.088009, 16.808653], [3.632284, 2.088023, 15.317749], [2.525542, 0.170501, 14.586727], [2.525497, 0.170573, 13.094947], [0.310051, 4.006255, 16.808285], [0.309943, 4.00594, 15.316872], [-0.798544, 2.088463, 14.588193], [-0.799194, 2.088535, 13.097235], [0.310042, 0.169992, 16.808237], [0.309895, 0.169955, 15.316748], [2.525667, 4.0054, 14.587333], [2.525779, 4.005174, 13.095828]]}}, "notes_on_the_results": {"warnings": ["One barrier is too near zero for this method to settle the type of alignment."]}, "run_times": ["r²SCAN+rVV10 relaxation of a free sheet in VASP, on 10×10 k-points (3 atoms): 314 s on 16 vCPUs (Intel Xeon).", "r²SCAN and HSE06 bands of a free sheet in VASP, on 18×18 k-points (3 atoms): 209 s on 16 vCPUs (Intel Xeon).", "r²SCAN bands of a free sheet with spin–orbit coupling in VASP, on 36×36 k-points (3 atoms): 575 s on 16 vCPUs (AMD EPYC).", "r²SCAN+rVV10 relaxation of a free sheet in VASP, on 8×8 k-points (4 atoms): 206 s on 16 vCPUs (AMD EPYC).", "r²SCAN and HSE06 bands of a free sheet in VASP, on 12×12 k-points (4 atoms): 108 s on 16 vCPUs (Intel Xeon).", "r²SCAN bands of a free sheet with spin–orbit coupling in VASP, on 24×24 k-points (4 atoms): 93 s on 16 vCPUs (AMD EPYC).", "r²SCAN+rVV10 search for the stack's spacing in VASP, on 4×4 k-points (24 atoms): 655 s on 16 vCPUs (AMD EPYC).", "r²SCAN+rVV10 relaxation of the stack in VASP, on 4×4 k-points (24 atoms): 429 s on 16 vCPUs (Intel Xeon).", "r²SCAN+rVV10 energy and dipole of the stack in VASP, on 4×4 k-points (24 atoms): 248 s on 16 vCPUs (AMD EPYC).", "r²SCAN+rVV10 energy and dipole of the stack's lower sheet in VASP, on 4×4 k-points (12 atoms): 261 s on 16 vCPUs (AMD EPYC).", "r²SCAN+rVV10 energy and dipole of the stack's upper sheet in VASP, on 4×4 k-points (12 atoms): 116 s on 16 vCPUs (AMD EPYC)."]}